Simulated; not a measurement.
{"formula": "Mg2Ga2SeS4", "space_group": "P-3m1", "property": "phonon spectrum", "method": {"name": "harmonic phonons by finite displacements in r²SCAN+rVV10", "program": "The DFT code for the forces and phonopy 4.13 for the interpolation, with our own scripts for the force constants and sums", "known_error": "In our tests of r²SCAN on insulators without moments, the highest optical frequency at Γ, without any longitudinal shift, was typically 1.3% from the measured one (91 crystals) and the entropy at 298 K 1.2% (62), with nine in ten within about 6 and 4%, but one soft polar mode was 30% too low."}, "notes": ["The force constants are from frozen waves at 4 distinct wavevectors, on a superlattice that is at least 7 Å across.", "The LO–TO splitting is from Born charges and ε∞ found by perturbation theory with r²SCAN.", "The sums over the modes are given whether or not the crystal survives to each temperature, and leave out anharmonicity and thermal expansion.", "An instability between the calculated wavevectors could be missed, as could a weak one to a uniform strain.", "The Debye temperature is that of a Debye spectrum with the same mean frequency, and can lie far from the usual one, which rests on the sound waves.", "The dispersion's lines are in the reciprocal axes of the conventional cell, and run from Γ up to the wave that doubles the primitive cell. A point with * is interpolated, which is least sure for the lowest branches, and can make a real mode imaginary. At ζ = 0 the longitudinal modes have their shift for that direction. On a superlattice under 10 Å across, a low mode with * can be off by half or more, as one was in our test of HfVGe."], "caution": "Some of these results are doubtful; see the notes after them.", "values": {"has_imaginary_modes": false, "highest_frequency_cm-1": 463, "optical_frequencies_at_gamma_cm-1": [43, 43, 56, 56, 90, 105, 105, 133, 133, 151, 266, 268, 268, 269, 269, 274, 274, 275, 275, 286, 329, 340, 431, 463], "frequencies_at_zone_boundary_cm-1": {"A": [18, 18, 32, 35, 35, 58, 58, 80, 105, 105, 133, 133, 154, 268, 268, 269, 269, 274, 274, 275, 275, 282, 289, 337, 340, 462, 463], "L": [90, 100, 100, 102, 116, 120, 129, 140, 150, 154, 168, 183, 214, 262, 269, 272, 274, 282, 285, 288, 289, 298, 312, 332, 346, 409, 412], "M": [90, 99, 100, 101, 120, 120, 129, 140, 150, 152, 171, 182, 214, 261, 268, 273, 274, 282, 286, 288, 290, 299, 314, 330, 347, 409, 411]}, "dispersion_cm-1": {"(ζ, 0, 0)": {"ζ = 0": [0, 0, 0, 43, 43, 56, 58, 90, 105, 105, 133, 135, 151, 266, 268, 269, 269, 272, 274, 275, 275, 286, 329, 340, 363, 431, 463], "ζ = 1/4*": [66, 68, 77, 77, 86, 105, 112, 130, 140, 144, 151, 179, 196, 252, 262, 268, 270, 273, 279, 286, 294, 297, 319, 331, 356, 420, 426], "ζ = 1/2": [90, 99, 100, 101, 120, 120, 129, 140, 150, 152, 171, 182, 214, 261, 268, 273, 274, 282, 286, 288, 290, 299, 314, 330, 347, 409, 411]}, "(ζ, ζ, 0)": {"ζ = 0": [0, 0, 0, 43, 43, 56, 58, 90, 105, 105, 133, 135, 151, 266, 268, 269, 269, 272, 274, 275, 275, 286, 329, 340, 363, 431, 463], "ζ = 1/3*": [103, 103, 108, 108, 126, 138, 138, 161, 167, 182, 188, 188, 189, 262, 262, 271, 271, 281, 281, 295, 302, 306, 312, 312, 324, 408, 408], "ζ = 1/2": [90, 99, 100, 101, 120, 120, 129, 140, 150, 152, 171, 182, 214, 261, 268, 273, 274, 282, 286, 288, 290, 299, 314, 330, 347, 409, 411]}, "(0, 0, ζ)": {"ζ = 0": [0, 0, 0, 43, 43, 56, 56, 90, 105, 105, 133, 133, 151, 268, 268, 269, 269, 274, 274, 275, 275, 285, 286, 336, 340, 463, 463], "ζ = 1/4*": [11, 11, 21, 39, 39, 57, 57, 85, 105, 105, 133, 133, 153, 268, 268, 269, 269, 274, 274, 275, 275, 283, 288, 337, 340, 463, 463], "ζ = 1/2": [18, 18, 32, 35, 35, 58, 58, 80, 105, 105, 133, 133, 154, 268, 268, 269, 269, 274, 274, 275, 275, 282, 289, 337, 340, 462, 463]}}, "density_of_states": {"bin_width_cm-1": 25, "percent_of_modes": [0, 1, 3, 9, 11, 10, 8, 4, 2, 0, 15, 16, 7, 6, 1, 0, 6, 1, 0]}, "mean_frequency_cm-1": 221, "mean_frequency_by_element_cm-1": {"Mg": 241, "Ga": 177, "Se": 141, "S": 254}, "debye_temperature_of_the_mean_frequency_K": 425, "widest_gap_cm-1": 45, "branch_groups": [{"branches": 13, "range_cm-1": [0, 214], "kinetic_energy_percent": {"Ga": 32, "S": 30, "Se": 22, "Mg": 16}}, {"branches": 12, "range_cm-1": [251, 363], "kinetic_energy_percent": {"S": 55, "Mg": 33, "Ga": 11}}, {"branches": 2, "range_cm-1": [408, 463], "kinetic_energy_percent": {"S": 75, "Ga": 23}}], "zero_point_energy_meV_per_atom": 41.2, "vibrational_free_energy_meV_per_atom": {"50 K": 41, "100 K": 38, "200 K": 24, "298 K": 0, "600 K": -116, "1000 K": -328}, "vibrational_entropy_J_per_K_mol_atoms": {"50 K": 2.2, "100 K": 8.1, "200 K": 19.4, "298 K": 27.9, "600 K": 44.3, "1000 K": 56.8}, "isochoric_heat_capacity_J_per_K_mol_atoms": {"50 K": 5.0, "100 K": 12.3, "200 K": 19.8, "298 K": 22.4, "600 K": 24.3, "1000 K": 24.7}, "isochoric_specific_heat_at_298_K_J_per_g_K": 0.509, "mean_on_site_force_constant_N_per_m": {"Mg": 92, "Ga": 175, "Se": 105, "S": 141}, "rms_displacement_along_one_axis_at_298_K_Å": {"Mg": 0.106, "Ga": 0.096, "Se": 0.091, "S": 0.097}, "rms_displacement_along_one_axis_at_0_K_Å": {"Mg": 0.059, "Ga": 0.044, "Se": 0.042, "S": 0.052}, "rms_displacement_by_axis_at_298_K_Å": {"Mg": {"c": 0.11, "perpendicular to c": 0.105}, "Ga": {"c": 0.099, "perpendicular to c": 0.095}, "Se": {"c": 0.091, "perpendicular to c": 0.091}, "S": {"c": 0.098, "perpendicular to c": 0.097}}}, "structure": {"cell": {"a": 3.734, "c": 15.343}, "sites": [["Mg", "2d", "1/3", "2/3", 0.1056], ["Ga", "2d", "1/3", "2/3", 0.6661], ["Se", "1a", 0, 0, 0], ["S", "2d", "1/3", "2/3", 0.3971], ["S", "2d", "1/3", "2/3", 0.8084]], "relaxed_in": "r²SCAN+rVV10", "starting_structure": "a calculated one, made by putting other elements into a structure from the Materials Project or the Crystallography Open Database and relaxing it with the learned potential PET-OMat"}, "ground_state": {"method": "r²SCAN+rVV10", "program": "dft", "energy_above_hull_meV_per_atom": 42, "magnetic_order": "none"}, "notes_on_the_results": {"notes": ["The optical frequencies at Γ are without the shift of the longitudinal modes, which takes none above the highest.", "The zone's boundary is listed only where a wave doubles the cell. The softest mode there has 32% of its kinetic energy on S, 29% on Ga, 25% on Se and 15% on Mg, and moves the atoms mostly perpendicular to c.", "The displacements are rough, since they rest on long waves that slide layers, chains or molecules past one another.", "The remaining notes are on the crystal's structure and ground state.", "At its size, the gap in r²SCAN+rVV10 is typically 20 to 40% too narrow, by our tests, and can be under half the real one."]}, "run_times": {"this_property": ["r²SCAN+rVV10 single point (9 atoms, 288 k-points): 13 s on 4 vCPUs (AMD EPYC).", "r²SCAN+rVV10 single point, 36 runs: from 12 s (9 atoms, 288 k-points) to 31 s (18 atoms, 144 k-points) on 16 vCPUs (AMD EPYC), summing to 13 min.", "r²SCAN DFPT permittivity and Born charges with their ground state (9 atoms, 144 k-points, 432-point k-mesh for the density and further k-points of its own for the field's response): 70 s on 4 vCPUs (AMD EPYC 9R45).", "phonopy, phonon spectrum and thermal properties from given force constants (9 atoms): 2 s on 4 vCPUs (AMD EPYC).", "phonopy, phonon density of states from given force constants (9 atoms): 2 s on 4 vCPUs (AMD EPYC).", "phonopy, phonon dispersion from given force constants (9 atoms): 1 s on 4 vCPUs (AMD EPYC).", "Together these used 3.5 vCPU-hours."]}}